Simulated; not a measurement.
{"formula": "CuNi3Se4", "space_group": "P-4m2", "property": "orbital make-up of the electronic states", "method": {"name": "r²SCAN, with Löwdin's projections of the states", "program": "our DFT code", "known_error": "In our tests on 61 crystals, our DFT code and VASP agreed within 0.05 eV on a centre and 1 point on a share nine times in ten, but another choice of orbitals often changes a share by 10 to 60% of itself, and typically moves a centre by 0.1 eV, or by 0.3 for an early metal's d and 0.7 for a metal's p."}, "notes": ["Our DFT code projects the states on free atoms' orbitals, made orthogonal by Löwdin's method, and our own script averages over energy, so counts and shares are approximate.", "A shell's centre is the mean energy of the middle 80% of its filled states, over all its element's atoms, and its marks are the means around their 10% and 90% points. Its count includes its share of the bonds, so a formally empty shell has one too.", "Energies are from the Fermi level, and states are counted down to −12 eV, or −17 for Se 4p. A shell may have gaps between its marks, so its centre is a mean and needn't be a level. Weight in a distant band can pull a mark far out, and the centre too.", "Densities of states are of both spins, and are converged to about 5%, except beside narrow peaks and in dips. Those at the Fermi level are averaged over about 0.1 eV, so beside a steep edge they take in its tail.", "The rest of the states lies in shells that aren't named, such as most elements' outer s, or in no orbital, as between the atoms. Most metals' empty p shells aren't projected on, so their neighbours' counts and shares take in part of that weight.", "These states are calculated without spin–orbit coupling, which would split Se 4p.", "The remaining notes are on the crystal's structure and ground state.", "Without a U, r²SCAN can turn an insulating sulfide or selenide with moments into a metal, as r²SCAN did GaV₄S₈ in our tests, though most such metals had no gap in HSE06 either."], "caution": "The crystal's structure or ground state is in some doubt; see the notes after the results.", "structure": {"cell": {"a": 3.775, "c": 10.706}, "sites": [["Cu", "1a", 0, 0, 0], ["Ni", "1d", 0, 0, 0.5], ["Ni", "2f", 0.5, 0.5, 0.2554], ["Se", "2g", 0, 0.5, 0.1331], ["Se", "2g", 0, 0.5, 0.6214]], "relaxed_in": "r²SCAN", "starting_structure": "a calculated one from the Alexandria database"}, "values": {"filled_shells": {"Cu 3d": {"electrons_per_atom": 9.6, "centre_eV": -2.64, "lower_mark_eV": -4.1, "upper_mark_eV": -1.3}, "Ni 3d": {"electrons_per_atom": 8.7, "centre_eV": -2.08, "lower_mark_eV": -4.1, "upper_mark_eV": -0.6}, "Se 4p": {"electrons_per_atom": 4.6, "centre_eV": -3.93, "lower_mark_eV": -5.6, "upper_mark_eV": -0.7}}, "states_at_the_fermi_level_per_eV_per_atom": 0.82, "mean_states_per_eV_per_atom_in_ranges_from_the_fermi_level": {"−1.5 to 0 eV": 1.02, "−0.3 to 0 eV": 0.82, "0 to 0.3 eV": 0.89, "0 to 1.5 eV": 0.56}, "shares_at_the_fermi_level_percent": {"Ni 3d": 52, "Se 4p": 38, "Cu 3d": 5, "the rest": 6}, "states_at_the_fermi_level_per_eV_per_atom_of_its_element": {"Cu 3d": 0.32, "Ni 3d": 1.14, "Se 4p": 0.62}}, "ground_state": {"method": "r²SCAN", "program": "our DFT code", "energy_above_hull_meV_per_atom": 93, "magnetic_order": "antiferromagnetic"}, "notes_on_the_results": {"notes": ["Within 1.5 eV of the Fermi level the density of states, per eV and atom and averaged over about 0.1 eV, is highest (1.22) at the lower end of that range. Within 1.5 eV of the Fermi level it is lowest (0.20) at the upper end of that range.", "The remaining notes are on the crystal's structure and ground state.", "Only some starts reach its moments, and DFT often gives such a metal moments that the real one lacks, so this one's may not be real."]}, "run_times": {"this_property": ["Our DFT code, r²SCAN single point with density of states (16 atoms, 7×7×7 k-mesh, 13×13×13 k-mesh for the density of states, spin-polarised): 2.7 min on 16 vCPUs (AMD EPYC)."]}}